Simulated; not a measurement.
{"formula": "BaMg2Zr2O7", "space_group": "I4/mmm", "property": "spin–orbit splittings at the band edges", "method": {"name": "r²SCAN with spin–orbit coupling", "program": "dft", "known_error": "In our tests on 11 semiconductors with no atom heavier than tellurium, r²SCAN's split-off energies were typically 5% under the measured ones (in Carrier and Wei, arXiv:cond-mat/0403409), while its gaps are usually too narrow, and its spin splittings have had only one test against measurement (Sakano et al., arXiv:1205.3005)."}, "notes": ["The bands, and so the gap, were made self-consistent with spin–orbit coupling, with no atom moved.", "The crystal has an inversion, which with time reversal keeps every level twofold, so no band's spins are split.", "Coordinates of k are in the reciprocal axes of the conventional cell.", "The remaining notes are on the crystal's structure and ground state.", "The gap in r²SCAN is typically 20 to 30% too narrow, by our tests."], "values": {"r²SCAN_gap_without_the_coupling_eV": 3.69, "r²SCAN_gap_with_the_coupling_eV": 3.69, "valence_top_at": "near k = (0.5, 0.5, 0.42)", "conduction_bottom_at": "Γ", "valence_spin_splitting_meV": 0, "valence_spin_splitting_coefficient_α_eV_Å": 0, "conduction_spin_splitting_meV": 0, "conduction_spin_splitting_coefficient_α_eV_Å": 0}, "structure": {"cell": {"a": 4.188, "c": 17.601}, "sites": [["Ba", "2a", 0, 0, 0], ["Mg", "4d", 0, 0.5, 0.25], ["Zr", "4e", 0, 0, 0.382], ["O", "2b", 0, 0, 0.5], ["O", "4e", 0, 0, 0.2624], ["O", "8g", 0, 0.5, 0.1228]], "relaxed_in": "r²SCAN", "starting_structure": "a calculated one from the Alexandria database"}, "ground_state": {"method": "r²SCAN", "program": "dft", "energy_above_hull_meV_per_atom": 68, "magnetic_order": "none"}, "notes_on_the_results": {"notes": ["Without the coupling, neither edge is a threefold level that lies clear of the other bands, so no split-off energy is given."]}, "run_times": {"this_property": ["r²SCAN+SOC single point with band energies (12 atoms, 64 k-points, with a search for the band edges over many further k-points): 12 s on 16 vCPUs (AMD EPYC)."]}}